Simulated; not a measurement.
{"formula": "Y4Hf3O12", "space_group": "P-1", "property": "point defect", "of": {"defect": "interstitial Hf"}, "method": {"name": "r²SCAN supercell at one k-point, searched from several starting structures in PBEsol, corrected for its size, and set against HSE06's band edges", "program": "VASP 6.6.1, with our DFT code for the band edges and the permittivity, our DFT code for the search for higher spins, and pydefect 0.10.1 for the correction"}, "notes": ["Charges from +4 to −2 were calculated, in a supercell of 114 atoms whose images lie 9.7 Å apart. There, at one mean-value k-point, away from Γ, VASP relaxed 22 defect structures with PBEsol, and then, with r²SCAN, the best at each charge that the defect held. A relaxation stops, often at its first step in the second functional, once it is predicted to gain under 4 meV more in the first or 8 meV in the second, and that gain is counted. One that runs out of steps may have up to 50 meV left. The size correction (after Kumagai and Oba) uses a static permittivity of 17 to 21 by axis.", "The remaining notes are on the crystal's structure and ground state.", "The gap in r²SCAN is typically 20 to 30% too narrow, by our tests."], "caution": "Some of these results are doubtful; see the notes after them.", "values": {"host_band_gap_eV": 6.12, "stable_charges": [4, 2, 1, 0], "further_charges_may_be_stable": true, "transition_levels": [{"charges": "+4/+2", "above_valence_band_eV": 4.33, "below_conduction_band_eV": 1.79}, {"charges": "+2/+1", "above_valence_band_eV": 4.81, "below_conduction_band_eV": 1.31}, {"charges": "+1/0", "above_valence_band_eV": 4.98, "below_conduction_band_eV": 1.14}], "formation_energy_with_fermi_level_at_valence_band_top_eV": {"+4": -13.46, "+3": -9.11, "+2": -4.81, "+1": 0.0, "0": 4.99}, "formation_energy_with_fermi_level_in_mid_gap_eV": -1.22, "growth_for_these_energies": {"favours_the_defect": "most", "chemical_potentials_from_elements_at_0_K_eV": {"Hf": -0.05}, "in_equilibrium_with": ["solid Y₂O₃ from the Materials Project", "solid Hf₆O (structure by analogy)"]}, "opposite_growth": {"chemical_potentials_from_elements_at_0_K_eV": {"Hf": -9.37}, "in_equilibrium_with": ["O₂ gas at 1000 K and 1 bar", "solid Y₂O₃ from the Materials Project"], "adds_to_formation_energy_eV": 9.32}, "unpaired_electrons": {"+4": 0, "+2": 0, "+1": 1, "0": null}, "capture_of_a_carrier": {"charge_before": 2, "captures": "hole", "zero_phonon_line_eV": 4.3, "relaxation_energy_eV": 0.83, "mean_phonon_energy_meV": 59, "huang_rhys_factor": 14.2, "classical_barrier_to_nonradiative_capture_eV": 3.61, "emission_peak_if_radiative_eV": 3.47, "emission_width_at_300_K_eV": 0.58}}, "structure": {"cell": {"a": 6.336, "b": 6.432, "c": 12.714, "alpha": 99.26, "beta": 99.21, "gamma": 99.31}, "sites": [["Y", "2i", 0.1139, 0.1332, 0.4016], ["Y", "2i", 0.1909, 0.3888, 0.6822], ["Y", "2i", 0.2045, 0.3902, 0.1815], ["Y", "2i", 0.358, 0.6951, 0.9483], ["Hf", "2i", 0.1073, 0.1426, 0.9055], ["Hf", "2i", 0.3525, 0.6708, 0.4476], ["Hf", "2i", 0.4911, 0.9929, 0.7467], ["O", "2i", 0.0647, 0.8337, 0.9622], ["O", "2i", 0.0698, 0.4129, 0.8426], ["O", "2i", 0.0916, 0.8182, 0.4615], ["O", "2i", 0.0952, 0.4338, 0.343], ["O", "2i", 0.1796, 0.0545, 0.7165], ["O", "2i", 0.1851, 0.0328, 0.2039], ["O", "2i", 0.3132, 0.402, 0.028], ["O", "2i", 0.3287, 0.423, 0.534], ["O", "2i", 0.4223, 0.076, 0.9046], ["O", "2i", 0.4263, 0.7005, 0.2944], ["O", "2i", 0.4273, 0.6835, 0.7783], ["O", "2i", 0.476, 0.1161, 0.4106]], "relaxed_in": "r²SCAN", "starting_structure": "a guess, made by putting other elements into another crystal's structure, and relaxing or resizing it with learned potentials"}, "ground_state": {"method": "r²SCAN", "program": "our DFT code", "energy_above_hull_meV_per_atom": 10, "magnetic_order": "none"}, "notes_on_the_results": {"notes": ["Aligned by the mean electrostatic potential, HSE06's valence-band top lies 0.73 eV below r²SCAN's, and its conduction-band bottom 0.34 eV above r²SCAN's, whose gap is 5.05 eV with the supercell's settings. These values leave out spin–orbit coupling, which hardly changes the ground state's gap. Unless it is said below, a deep level stays put while those edges move, so its depth changes by that edge's shift.", "The level (+4/+2) takes more than one electron at once, but there the charge +3 lies 0.02 eV higher, so near that a negative U isn't shown.", "At a charge of +4, it has 6 O at 2.04 Å. At a charge of +2, it has 6 O at 2.04 to 2.20 Å. At a charge of +1, with one unpaired electron and 49% of the atoms' spin on one Hf, it has 6 O at 2.11 to 2.25 Å. At a charge of 0, with two unpaired electrons and 50% of the atoms' spin on one Hf, it has 6 O at 2.17 to 2.26 Å. At a charge of −2, it has 6 O at 2.17 to 2.28 Å.", "From its element at 0 K, whatever else that would form, it costs 0.05 eV less.", "Where a closed shell's last filled and first empty orbitals lay close in energy and were at least partly localised, our DFT code relaxed it in r²SCAN both without spin and as a triplet. For the charge of 0, where they lay 0.65 eV apart, the triplet was then relaxed in VASP too, and there it lies 0.13 eV lower than the closed shell, and so takes its place. So the spin at 0 is unsure in r²SCAN. No state with opposed spins and no net moment was sought.", "At a charge of +2 the defect can capture a hole from the valence-band top, which frees 4.30 eV. The atoms then move, by 2.8 amu^½ Å in mass-weighted distance, and give 0.83 eV to phonons, so the emission peaks at 3.47 eV. Of that relaxation, 0.29 eV is the correction for the cell's size, mostly for the ions' polarisation beyond it. The motion and its forces are only those within the cell. By the forces that set off that motion, the phonons' mean energy is 59 meV, and so the Huang–Rhys factor is 14. That makes the band 0.52 eV wide at half its height in the cold, and 0.58 eV at 300 K. The two states' parabolas cross 3.6 eV up, which is the classical barrier to capture without light. Any error in HSE06's gap passes into these energies. This capture is at the level (+3/+2), 4.30 eV above the valence-band top and 1.81 eV below the conduction-band bottom. That isn't among the levels above, since the state at a charge of +3 misses being stable by 0.02 eV where it comes nearest. In that state, with one unpaired electron and 60% of the atoms' spin on two Hf, it has 6 O at 2.04 to 2.12 Å. Stiff modes rule the phonons' mean energy, so the Huang–Rhys factor is a lower bound. This isn't the light of a transition within Hf's own d or f shells, which wasn't calculated. The hole is taken from its band's edge, though by this method it first traps itself in this crystal, by 0.72 eV, which would lower the zero-phonon line by as much. In our tests in GaN, this method's emission peaks were 0.15 to 0.9 eV too low.", "Where Hf has a partly filled d or f shell, its levels are less sure, since r²SCAN misplaces such a shell. At a charge of −2, besides the usual starting structures, one of the structures began with this Hf in the void that it takes at a charge of 0, and one in another void that was used for the positive charges. In r²SCAN the best structure at −2 came from such a starting structure. At −2, r²SCAN relaxed more than one structure, and the first was kept unless another lay over 0.05 eV lower, both with and without the size correction.", "At a charge of −2, but for the move of the conduction-band bottom to HSE06's, electrons are bound hardly more deeply than in the perfect crystal, if at all, and may lie on the host. So that charge isn't counted. Whether a charge more negative than 0 is stable isn't known, since that turns on an energy that this method can't give.", "These numbers aren't settled, and are only for information. With the Fermi level at the valence-band top, the formation energy came out at 10.33 eV at a charge of −1 and 15.66 eV at −2. Counted from the valence-band top, the runs put the level (0/−2) at 5.34 eV.", "O₂ is taken as no richer than at 1000 K and 1 bar, and all else is at 0 K. With the Fermi level less than 3.37 eV above the valence-band top its energy is below zero, so it would form until it had pushed the Fermi level back.", "The size correction reaches 1.8 eV, so the energy at a charge of +4 is less sure. The charge +1 is stable by only 0.09 eV, which is within this method's error, so it may not be stable at all. Each charge's spin was chosen at a k-point that splits degenerate levels, and in PBEsol unless another came close there or a triplet was run as above, so a higher one may be the true one. Only its likeliest places were calculated, so a lower one may have been missed. Only the nearest neighbours are listed, so longer bonds may be left out. HSE06 often makes so wide a gap too narrow, by a few tenths of an eV or, in the widest, by over 2 eV, so levels may lie further from one edge or both than is given, and one just inside the true gap may be missed. The edges' error also passes into the formation energies of charged states, and of those with a shallow or localised carrier.", "The remaining notes are on the crystal's structure and ground state.", "The crystal lies 10 meV per atom above another structure of this formula, one from our own calculations in space group P-1 too but with its atoms arranged differently."], "on_the_method": {"known_error": "This sort of defect wasn't checked systematically, but donors' levels deeper than 0.1 eV were 0.4 eV from measured ones on average, and anion vacancies' 0.6 eV; formation energies were 0.5 eV off for Schottky and Frenkel pairs, nearly all in halides, and a like calculation of neutral oxygen vacancies was 0.8 eV off."}}, "run_times": {"this_property": ["Our DFT code, r²SCAN single point (38 atoms, 24 k-points): 10 s on 16 vCPUs (AMD EPYC).", "Our DFT code, HSE06 single point with band energies (38 atoms, 12 k-points, bands at 6 k-points): 7.8 min on 16 vCPUs (AMD EPYC).", "Our DFT code, r²SCAN single point with band energies (38 atoms, 50 k-points, bands at 4 k-points): 20 s on 16 vCPUs (Intel Xeon).", "Our DFT code, r²SCAN DFPT Γ-point phonons, permittivity and Born charges with their ground state (38 atoms, 24 k-points, further k-points of its own for the field's response): 3.6 min on 16 vCPUs (AMD EPYC).", "pydefect, finite-size charge corrections, 30 runs: 2 to 4 s each on 4 vCPUs (AMD EPYC), summing to 78 s.", "Our DFT code, r²SCAN relaxation of a supercell's atoms, to compare its spins (115 atoms, 1 k-point, 3 steps): 3.5 min on 4 vCPUs (Intel Xeon).", "Our DFT code, r²SCAN relaxation of a supercell's atoms, to compare its spins (115 atoms, 1 k-point, spin-polarised, 5 steps): 8.3 min on 16 vCPUs (Intel Xeon).", "Its runs, timed or not, include those on the perfect crystal, and any on an element, but not those behind its hull of competing phases."]}}